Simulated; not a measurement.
{"formula": "HfTiO4", "space_group": "P2/c", "property": "point defect", "of": {"defect": "Ti vacancy"}, "method": {"name": "HSE06 supercell at one k-point, with the atoms held where r²SCAN left them after a search in PBEsol, and corrected for its size", "program": "VASP 6.6.1, with our DFT code for the band gap and the permittivities, and pydefect 0.10.1 for the correction", "known_error": "This sort of defect wasn't checked systematically, but donors' levels deeper than 0.1 eV were 0.3 eV from measured ones on average, and anion vacancies' 0.5 eV."}, "notes": ["Charges from +4 to −4 were calculated, in a supercell of 96 atoms whose images lie 10.3 Å apart. There, at one mean-value k-point, away from Γ, VASP relaxed 81 defect structures with PBEsol, and then, with r²SCAN, the best at each charge that the defect held. A relaxation stops, often at its first step in the second functional, once it is predicted to gain under 4 meV more in the first or 8 meV in the second, and that gain is counted. One that runs out of steps may have up to 50 meV left. The size correction (after Kumagai and Oba) uses a static permittivity of 19 to 44 by axis.", "At a charge of −2 or above, the vacancy's holes can bond the anions around it in many ways. So further starting structures brought those anions together, or moved one towards the empty site. The most promising new structures, if any, were also relaxed in r²SCAN, and count where it finds them clearly lower. A still lower one isn't ruled out.", "Each charge's spin was chosen at a k-point that splits degenerate levels, and in PBEsol unless another came close there, so a higher one may be the true one. Only the nearest neighbours are listed, so longer bonds may be left out.", "In such a compound of Ti, HSE06's gap may be too wide as well as too narrow, and the levels' depths err with it.", "The remaining notes are on the crystal's structure and ground state.", "In a wide-gap oxide of Ti, V, Nb, Ta, Mo or W, the gap in r²SCAN is typically 0 to 15% below the measured edge of absorption, by our tests."], "caution": "Some of these results are doubtful; see the notes after them.", "values": {"host_band_gap_eV": 4.83, "stable_charges": null, "transition_levels": [{"charges": "+4/+3", "above_valence_band_eV": 0.98, "below_conduction_band_eV": 3.84}, {"charges": "+3/0", "above_valence_band_eV": null, "below_conduction_band_eV": null}, {"charges": "0/-4", "above_valence_band_eV": 2.21, "below_conduction_band_eV": 2.62}]}, "structure": {"cell": {"a": 4.884, "b": 5.163, "c": 5.021, "beta": 97}, "sites": [["Hf", "2e", 0, 0.2369, 0.25], ["Ti", "2f", 0.5, 0.6971, 0.25], ["O", "4g", 0.2377, 0.0764, 0.5902], ["O", "4g", 0.2544, 0.4355, 0.9944]], "relaxed_in": "r²SCAN", "starting_structure": "a calculated one from the Alexandria database"}, "ground_state": {"method": "r²SCAN", "program": "our DFT code", "energy_above_hull_meV_per_atom": 17, "magnetic_order": "none"}, "notes_on_the_results": {"notes": ["VASP then ran HSE06 on nine of the defect's structures and on the perfect cell, with the atoms held. Those are the states that were stable in r²SCAN or might become so, and the hybrid hasn't tested any other charge. The valence-band top is the perfect cell's highest level, moved by r²SCAN's step from its k-point to the true top, and the gap of 4.8 eV is HSE06's by our DFT code. These values leave out spin–orbit coupling, which hardly changes the ground state's gap.", "The study in r²SCAN has these doubts. The closed shell at a charge of +2 came out unstable beside a stable open one, from whose structure it wasn't started. So a lower form or spin of it may have been missed, and its energy and levels aren't settled. With the Fermi level at the conduction-band bottom, Hf on Ti's site and a distant vacancy of Hf together cost 0.7 eV less, so there this vacancy may turn into such a pair. The hybrid ran only on its structures, so a level beside a charge of +2 isn't settled here either.", "As the Fermi level rises through the gap, the defect's charge seems to go from +4 to +3, then 0, then −4. (+4/+3) lies 0.98 eV above the valence-band top and 3.84 eV below the conduction-band bottom. (+3/0) isn't settled, and came out 1.15 eV above the valence-band top and 3.67 eV below the conduction-band bottom. It takes more than one electron at once (negative U), and there the charge +2 lies 0.75 eV higher and +1 lies 0.05 eV higher. (0/−4) lies 2.21 eV above the valence-band top and 2.62 eV below the conduction-band bottom. It takes more than one electron at once (negative U), and there the charge −1 lies 0.26 eV higher, −2 lies 0.26 eV higher and −3 lies 0.29 eV higher.", "Counting from the valence-band top, the study from r²SCAN's energies, in the same gap, has (+4/+1) at 0.90 eV; (+1/0) at 1.29 eV; (0/−4) at 2.09 eV. Not all of that study's levels are settled.", "At a charge of −4, its 6 nearest O (at first 1.84 to 2.13 Å away) move about 0.15 Å outwards. At a charge of 0, one O atom nearby moves 2.0 Å, into the empty site, and then has 2 O at 1.43 to 1.48 Å. At a charge of +3, with one unpaired electron and 90% of the atoms' spin on two O, one O atom nearby moves 1.4 Å towards the site, and then has 2 O at 1.43 to 1.46 Å, while one other O atom moves 0.9 Å, and 5 atoms have between them formed 3 O–O bonds of 1.33 to 1.46 Å. At a charge of +4, with two unpaired electrons and 81% of the atoms' spin on four O, one O atom nearby moves 1.5 Å towards the site, and then has 2 O at 1.34 to 1.37 Å, while one other O atom moves 0.9 Å, and 5 atoms have between them formed 3 O–O bonds of 1.32 to 1.37 Å.", "At a charge of +3, HSE06 leaves a force of 1.4 eV/Å, net of any in the perfect cell, on an atom, so that state might gain up to some tenths of an eV by relaxing."]}, "run_times": {"this_property": ["Our DFT code, r²SCAN single point (12 atoms, 90 k-points): 10 s on 4 vCPUs (AMD EPYC).", "Our DFT code, HSE06 single point with band energies (12 atoms, 40 k-points, bands at 5 k-points): 46 s on 16 vCPUs (AMD EPYC).", "Our DFT code, r²SCAN single point with band energies (12 atoms, 160 k-points, bands at 4 k-points): 12 s on 4 vCPUs (AMD EPYC).", "Our DFT code, r²SCAN DFPT Γ-point phonons, permittivity and Born charges with their ground state (12 atoms, 90 k-points, further k-points of its own for the field's response): 23 s on 16 vCPUs (AMD EPYC).", "pydefect, finite-size charge corrections, 83 runs: 2 to 4 s each on 4 vCPUs, summing to 4.0 min.", "Its runs, timed or not, include those on the perfect crystal, and the semilocal search for the defect's structures."]}}